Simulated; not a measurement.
{"formula": "Eu2RhIrSn4", "space_group": "Amm2", "property": "magnetic ground state among collinear orders", "method": {"name": "r²SCAN", "program": "dft", "known_error": "On compounds whose moments are Eu's in our tests, it told rightly whether a magnet has a net moment or is an antiferromagnet in 40 of 65, gave a net moment to 25 of the 51 antiferromagnets, and gave moments to all 6 that have no magnetic order. Its competing phases and elements may have used any of our builds. Put on one zero, their energies agreed within 0.13 meV per atom in nine of ten, but about one magnetic run in fifty ended in another state."}, "notes": ["The moments are spins alone, and a site's is that within a sphere whose radius is about 0.4 of its atom's shortest bond.", "A label such as Eu1 counts that element's sites, in the structure's order.", "The values with spin–orbit coupling rest on a further run, with no atom moved and the spins started along c. All the others leave it out.", "The polarisation is averaged over about 0.1 eV.", "Eu's filled 4f levels lie too high, and can add states of one spin at the Fermi level, so the polarisation may be far too large.", "r²SCAN puts Eu's filled 4f levels too high, which narrows the gap of a compound of divalent Eu or closes it, and its volume can be 5% too small.", "r²SCAN can choose the wrong magnetic order in a metal."], "caution": "Some of these results are doubtful; see the notes after them.", "structure": {"cell": {"a": 7.489, "b": 4.392, "c": 11.275}, "sites": [["Eu", "2a", 0, 0, 0], ["Eu", "2b", 0.5, 0, 0.1279], ["Rh", "2a", 0, 0, 0.2742], ["Ir", "2b", 0.5, 0, 0.8527], ["Sn", "4c", 0.201, 0, 0.7118], ["Sn", "4c", 0.2973, 0, 0.4131]], "relaxed_in": "r²SCAN", "starting_structure": "a calculated one from the Open Quantum Materials Database"}, "values": {"magnetic_order": "ferromagnetic", "kind_of_order_is_decided_in_this_method": false, "net_moment_μB_per_formula_unit": 13.86, "magnetisation_T": 0.87, "site_moments_μB": {"Eu1": 6.79, "Eu2": 6.77, "Rh": -0.05, "Ir": -0.07}, "spin_polarisation_at_fermi_level_percent": 33, "with_spin_orbit": {"sizes_of_spin_moments_μB": {"Eu": 6.74}, "net_spin_moment_μB_per_formula_unit": 13.73}, "without_it_on_the_same_k_points": {"sizes_of_spin_moments_μB": {"Eu": 6.78}, "net_spin_moment_μB_per_formula_unit": 13.81}, "list_of_orders": [{"order": "parallel spins", "energy_meV_per_magnetic_atom": 0}, {"order": "spins opposed in half of the Eu1–Eu2 pairs at 4.01 Å, all of the Eu1–Eu1 pairs at 4.39 Å and half of the Eu1–Eu2 pairs at 6.04 Å", "energy_meV_per_magnetic_atom": 1.0}, {"order": "spins opposed in half of the Eu1–Eu2 pairs at 4.01 Å, none of the Eu1–Eu1 pairs at 4.39 Å and half of the Eu1–Eu2 pairs at 6.04 Å", "energy_meV_per_magnetic_atom": 1.2}, {"order": "spins opposed in all of the Eu1–Eu2 pairs at 4.01 Å, all of the Eu1–Eu1 pairs at 4.39 Å and half of the Eu1–Eu2 pairs at 6.04 Å", "energy_meV_per_magnetic_atom": 3.0}]}, "ground_state": {"method": "r²SCAN", "program": "dft", "energy_above_hull_meV_per_atom": 2}, "notes_on_the_results": {"notes": ["By their coarse meshes of k-points, the list's energies can be several meV off.", "The magnetic order is undecided, since the lowest states are too close to rank with confidence. One of them has opposed spins and no net moment, and the values are for another.", "This is the lowest state found from 11 collinear starts. The list's distances and energies, per Eu, are from rougher runs with fewer k-points, on the structure relaxed from parallel spins. With the two compared states relaxed and with the full k-points, the best other state lies 0.3 meV per Eu higher. The list leaves out further states, from +1.2 up.", "Spin–orbit coupling takes the ground state's density of states at the Fermi level from 0.57 to 0.77 per eV per atom. So large a change may come from a sharp peak, and is then unreliable."]}}